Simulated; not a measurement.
{"formula": "Li2GeO3", "space_group": "Cmc2_1", "property": "the electronic permittivity and Born charges in a chosen functional, on the same structure", "method": {"name": "the electrons' response, starting from the crystal as relaxed in r²SCAN", "program": "our DFT code", "settings": {"functional": "hse06"}, "run_in": "HSE06", "as_run": ["Our DFT code calculated the response to a field by perturbation theory in HSE06, on the structure from r²SCAN."], "by_quantity": ["birefringence: HSE06, on the structure from r²SCAN, of the electrons alone, at long wavelengths; in size", "electronic permittivity: HSE06, on the structure from r²SCAN", "refractive index: HSE06, on the structure from r²SCAN, of the electrons alone, at long wavelengths"], "in_general": "Perturbation theory in the chosen functional, with no U, gives the electrons' response to a uniform field, with local fields and exchange and correlation. The structure and magnetic order stay the ground state's, so a difference between functionals is the electrons' alone. Against about 20 crystals' measurements, the mean permittivity in PBEsol was typically 10% high, in r²SCAN 4% high and in HSE06 2% off, more at narrow gaps. Our DFT code, or in a repeat VASP, gives the permittivity and the Born charges, and our own scripts impose the crystal's symmetry and the charges' sum rule, and take square roots for the indices."}, "notes": ["Our DFT code calculated the response to a field by perturbation theory in HSE06, on the structure from r²SCAN."], "structure": {"cell": {"a": 9.583, "b": 5.449, "c": 4.852}, "sites": [["Li", "8b", 0.1755, 0.158, 0], ["Ge", "4a", 0, 0.3209, 0.4912], ["O", "4a", 0, 0.3654, 0.862], ["O", "8b", 0.1532, 0.1814, 0.3973]], "relaxed_in": "r²SCAN", "starting_structure": "a measured one from the Crystallography Open Database"}, "values": {"electronic_permittivity_in_HSE06": 2.77, "refractive_index_in_HSE06": 1.665, "birefringence_in_HSE06": 0.032}, "notes_on_the_results": {"notes": ["Electronic permittivity ε∞, with the ions held: 2.74 along a, 2.74 along b and 2.84 along c, with a mean of 2.77. Well below the gap and above the vibrations, the mean gives a refractive index of 1.665, and the birefringence is 0.032.", "Born charges in e, as means over directions: Li +1.04, Ge +3.07 (principal values +2.79, +3.04 and +3.38), O1 −1.85 (principal values −2.75, −1.59 and −1.20), O2 −1.65 (principal values −2.01, −1.49 and −1.45)."]}, "run_times": {"this_calculation": ["Our DFT code, HSE06 single point (12 atoms, 3×3×3 k-mesh): 11 s on 16 vCPUs (Intel Xeon).", "Our DFT code, HSE06 DFPT permittivity and Born charges with their ground state (12 atoms, 3×3×3 k-mesh, 4×4×4 k-mesh for the field's response in a reduced basis, 3×3×3 k-mesh for the exact exchange in that response): 6.2 min on 16 vCPUs (Intel Xeon).", "Together these used 1.7 vCPU-hours."]}}